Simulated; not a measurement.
{"property": "XPS core-level shifts at a defect", "host": "bulk 2H-MoS₂", "formula": "MoS2", "space_group": "P6_3/mmc", "defect": "C on a site of S next to C on a site of S", "symbol": "C_S–C_S(0)", "charge": 0, "series": ["Core-level shifts of the host's atoms around a guest on a site of S next to C on a site of S in bulk 2H-MoS₂"], "method": "Every value is calculated by DFT, and not measured, in the plane-wave PAW program VASP 6.6.1. The cell has 120 sites, on the measured lattice (Physical Review B 65, 0921051, 2002), with one mean-value k-point, a cutoff of 410 eV and the PAW files C, Mo_sv and S_GW. The start is the lowest state of this charge in an earlier search of many sites, shapes and spins, in r²SCAN and HSE06. Its relaxation is in the meta-GGA r²SCAN, as a closed shell. That state's bonds, charges and core levels are used to choose at most three atoms, within 5.5 Å of the defect. On that structure, r²SCAN, the screened hybrid HSE06 and the GGA PBEsol give each one's binding energy as the difference of two total energies (ΔSCF), without and with a whole core hole. Its electron leaves the cell, the valence electrons relax, and the atoms and the other core electrons are held. The hole has no spin, and there is no spin–orbit coupling. Such an energy holds a constant of the PAW file, so only its shift is given, from a reference in the same supercell. Our own code aligns each cell with the perfect one by its far atoms' core levels, and takes out the potential of a charged defect's images, as Kumagai and Oba's point charges (Phys. Rev. B 89, 195205) in the crystal's calculated static permittivity. Bader charges are from critic2, with the smooth valence density summed in the whole density's basins, so they can differ from all-electron ones. The warm-ups start from neutral atoms' density, which in a charged cell draws a harmless warning from VASP's mixer (BRMIX).", "definitions": "A positive shift is to a higher binding energy. It's that between two peaks of one sample, with one Fermi level, in the limit of few defects. A defect that moves the Fermi level also moves all the peaks together, which isn't counted. A charged defect's own potential is counted, with no screening by free carriers or by a nearby defect of the other sign. The initial-state part is from the Kohn–Sham core level in the ground state, and the screening part is the rest, which is negative where the electrons screen the hole better than at the reference. The final state is the one that an SCF with a closed shell reached, and there are no satellites, widths or intensities. Few atoms lie beside a dilute defect, so a shift doesn't show that its peak could be seen. A small v is a vacancy.", "lab_check": "This method missed its lab check, whose mark was a mean miss of 25%. On 36 shifts of a host's atom with one or two known bonds changed, r²SCAN's mean miss was 0.63 eV, or 56% of the measured shifts' mean size (59% in HSE06 and 52% in PBEsol). Of the 34 that were measured at 0.3 eV or more, it gave 33 the right sign and 1 almost no shift, but it gave the smaller shift of Si–H in silicon the wrong sign. All are lines of O, C, Si, Ge or As, so no metal's line was checked, and none was measured at a lone defect in a bulk crystal. They are of the same bond at a surface, at an interface or in a film, where its strain, screening and charge differ. Our shift was too large in 13 of the 14 where our defect was charged (mostly O–H), and too small in 15 of the 22 where it was neutral. On 6 shifts between two forms of a guest, mostly in heavily doped or implanted samples, r²SCAN's mean miss was 2.55 eV (89%), with every sign right. Most of that miss is from two shifts in SiO₂ between forms of opposite charge, which it made about 2.5 times too large.", "known_error": "In our tests in r²SCAN, a cell about twice as large moved 35 shifts at 16 charged defects by a mean 0.02 eV (1.5% of their mean size) and at most 0.08, and 12 shifts at 6 neutral ones by a mean 0.04 eV (6%) and at most 0.15, at a deep defect in silicon. A cutoff of 600 eV with harder PAW files for the light elements moved 20 shifts by a mean 0.01 eV (0.7%). Like atoms' core levels in the perfect cells differ by up to 0.04 eV, and mostly by under 0.01, so a shift of under 0.1 eV means little. Searching 61 defects again, with three times the random moves, found a lower state at 7 of their 183 stable charges (4%).", "notes": ["In our test on one pair of gas molecules, the frozen core of this PAW file for Mo made the Mo 3d shift 7% larger than all-electron ΔSCF's in PySCF.", "In our tests on a few gas molecules, the frozen core of this PAW file for S made S 2p shifts about 6% larger than all-electron ΔSCF's in PySCF."], "lines": [{"line": "C 1s", "atom": "C1", "which": "the defect's own C", "neighbours_in_r²SCAN": "1 C at 1.72 Å and 3 Mo at 2.02 to 2.03 Å", "Bader_charge_in_r²SCAN_e": -0.79, "against": "the line of C_S(-2) in the same crystal", "no_value": {"r²SCAN": "With the core hole, holes spilt into the valence band."}}, {"line": "Mo 3d", "atom": "Mo4", "which": "the Mo whose bonds the defect changes most, or one of several such, which is on or near a site of its own, 2.0 Å from the nearest part of the defect", "neighbours_in_r²SCAN": "2 C at 2.02 to 2.03 Å and 4 S at 2.40 Å", "Bader_charge_in_r²SCAN_e": 1.39, "against": "the line of Mo in the perfect crystal", "shift_eV": {"r²SCAN": -0.4, "HSE06": -0.36, "PBEsol": -0.4}, "agreement_between_methods": "The three methods agree on the sign. They span 0.04 eV, or 10% of their mean size.", "parts_in_r²SCAN_eV": {"initial_state": -0.4, "screening": 0.0}, "alignment_and_images_included_in_r²SCAN_eV": -0.16, "reference_sites_in_r²SCAN": [{"neighbours": "6 S at 2.40 Å", "Bader_charge_e": 1.26}]}, {"line": "S 2p", "atom": "S7", "which": "of the S at and around the defect, the one with the largest initial-state shift, which is on or near a site of its own, 3.2 Å from the nearest part of the defect", "neighbours_in_r²SCAN": "3 Mo at 2.40 to 2.41 Å", "Bader_charge_in_r²SCAN_e": -0.65, "against": "the line of S in the perfect crystal", "shift_eV": {"r²SCAN": -0.22, "HSE06": -0.18, "PBEsol": -0.21}, "agreement_between_methods": "The three methods agree on the sign. They span 0.04 eV, or 20% of their mean size.", "parts_in_r²SCAN_eV": {"initial_state": -0.17, "screening": -0.05}, "alignment_and_images_included_in_r²SCAN_eV": -0.16, "reference_sites_in_r²SCAN": [{"neighbours": "3 Mo at 2.40 Å", "Bader_charge_e": -0.63}]}], "structure_in_r²SCAN": {"shape": "One C lies 0.70 Å from a 3-fold site of S, with 1 C at 1.72 Å and 3 Mo at 2.02 to 2.03 Å. One C lies 0.69 Å from a 3-fold site of S, with 1 C at 1.72 Å and 3 Mo at 2.02 to 2.03 Å. Those two atoms are 1.72 Å apart.", "largest_force_eV_per_Å": 0.02, "triplet_above_the_closed_shell_at_this_structure_and_k_point_eV": 0.4, "nearest_and_most_shifted_atoms": {"columns": "atom, x, y and z (Å from the defect's middle), Bader charge (e), and initial-state shift (eV; C 1s, Mo 3d and S 2p) from its own site in the perfect crystal, or for one of the defect's own atoms from its reference", "rows": ["C1 0.000 0.000 -0.858 -0.79 +1.70", "C2 0.000 0.000 0.858 -0.79 +1.70", "Mo3 -1.588 0.916 0.000 +1.40 -0.40", "Mo4 0.001 -1.834 -0.002 +1.39 -0.40", "Mo5 1.589 0.917 0.001 +1.39 -0.40", "S6 3.162 -0.011 1.558 -0.65 -0.16", "S7 3.162 -0.011 -1.558 -0.65 -0.17", "S8 -3.162 -0.011 -1.559 -0.65 -0.17", "S9 -1.573 2.744 -1.557 -0.65 -0.16", "S10 -1.588 -2.736 1.557 -0.65 -0.16", "S11 -3.163 -0.012 1.557 -0.65 -0.17", "S12 -1.574 2.744 1.559 -0.65 -0.17", "S13 1.588 -2.737 1.558 -0.65 -0.16", "S14 -1.587 -2.736 -1.561 -0.64 -0.16", "S15 1.589 -2.737 -1.559 -0.65 -0.16", "S16 1.575 2.746 1.558 -0.65 -0.16", "S17 1.575 2.746 -1.557 -0.65 -0.17"]}, "references": {"C_S(-2)": "One C lies 0.51 Å from a 3-fold site of S, with 3 Mo at 2.02 to 2.03 Å."}, "primitive_cell_Å": ["3.1690 0.0000 0.0000", "-1.5845 2.7444 0.0000", "0.0000 0.0000 12.3240"], "supercell_matrix": [[4, 0, 0], [0, -1, -1], [3, 5, 0]], "nearest_image_Å": 12.7}, "run_times": ["r²SCAN relaxation in VASP, with core levels and a triplet's single point, 2 runs (120 atoms): 680 to 712 s each on 16 vCPUs (AMD EPYC, Intel Xeon).", "r²SCAN relaxation of the perfect cell in VASP, with core levels (120 atoms): 295 s on 16 vCPUs (AMD EPYC).", "r²SCAN single point in VASP, and its Bader charges in critic2, 3 runs (120 atoms): 277 to 639 s each on 16 vCPUs (AMD EPYC).", "r²SCAN single points without a core hole and with each, in VASP, from a semilocal warm-up, 4 runs (120 atoms): 483 to 1,131 s each on 16 vCPUs (AMD EPYC, Intel Xeon).", "HSE06 single point without a core hole, in VASP, from a semilocal warm-up, 2 runs (120 atoms): 1,029 to 1,136 s each on 16 vCPUs (AMD EPYC).", "HSE06 single point with a core hole, in VASP, from a semilocal warm-up, 4 runs (120 atoms): 1,274 to 1,817 s each on 16 vCPUs (AMD EPYC, Intel Xeon).", "PBEsol single points without a core hole and with each, in VASP, from a semilocal warm-up, 3 runs (120 atoms): 191 to 498 s each on 16 vCPUs (AMD EPYC, Intel Xeon).", "PBEsol single point without a core hole, in VASP, from a semilocal warm-up (120 atoms): 118 s on 16 vCPUs (AMD EPYC)."]}